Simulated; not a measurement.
{"formula": "NbCoRu2", "space_group": "P4/mmm", "property": "optical response and colour of a metal", "method": {"name": "r²SCAN", "program": "dft", "known_error": "In our tests on 21 metals, its reflectance near 633 nm missed the measured one by 4 percentage points in the median, but by 19 to 28 in copper, TiN and AuAl₂, and in an earlier test by 38 in VN."}, "notes": ["The spectrum is that of independent particles, without local fields or spin–orbit coupling. The free electrons' damping isn't calculated, but taken as 0.1 eV. The transitions between bands are smeared by 0.1 eV, and their lifetimes, which would smooth peaks and dips, are left out.", "A reflectance is a flat surface's at normal incidence, and the colour is that of its mirror reflection in daylight. They and ε are means over polarisations. The film is free-standing and has that mean ε, and the sunlight is AM1.5G. The sphere is far smaller than the wavelength, and a value for a range is a mean over photon energy.", "These are the figures of the magnetic order that is given, and can change much with that order. The plasma energy and colour can be far off if the moments are false. Its magnetic order, with its orbitals, has less symmetry than the structure, and so adds to any difference between polarisations. Domains, or warmth, would average that part out.", "The lowest plasmon is taken as the first energy at which ε₁ rises through zero with an ε₂ under 2, or under 5 if that zero is sharp. The strongest peak of energy loss can lie far higher. Over 8 eV ε₁ often grazes zero, so the plasmon can be many eV wide, and another zero could have counted. Its energy hasn't been tested against measurement.", "The remaining notes are on the crystal's structure and ground state.", "r²SCAN puts the magnetic metals Cr, Fe and Co too low in energy beside many of their compounds, so one that has been made can seem unstable, most of all where that element is among its competing phases.", "r²SCAN can give a metal moments that are too large, or that the real one lacks, and can choose the wrong order."], "caution": "The crystal's structure or ground state is in some doubt; see the notes after the results.", "structure": {"cell": {"a": 3.842, "c": 3.739}, "sites": [["Nb", "1a", 0, 0, 0], ["Co", "1c", 0.5, 0.5, 0], ["Ru", "2e", 0, 0.5, 0.5]], "relaxed_in": "r²SCAN", "starting_structure": "a calculated one from the Alexandria database"}, "values": {"unscreened_plasma_energy_of_free_electrons_eV": 5.52, "polarisation_of_plasmon_and_onset": "along c", "lowest_plasmon_eV": 10.21, "interband_onset_eV": null, "reflectance_percent": {"450 nm": 65, "550 nm": 64, "633 nm": 63, "650 nm": 63}, "permittivity_at_633_nm": {"ε1": 1.9, "ε2": 40}, "interband_ε2": {"0.5 eV": 116, "0.75 eV": 65, "1 eV": 51, "1.25 eV": 44, "1.5 eV": 38, "2 eV": 39, "3 eV": 29, "5 eV": 11}, "colour_CIELAB": {"L*": 84, "a*": 0, "b*": -1, "C*": 1}, "sunlight_absorbed_by_an_opaque_piece_percent": 32, "daylight_through_a_10_nm_film_percent": 10, "width_of_hyperbolic_range_eV": null, "absorption_of_a_small_sphere_in_water_um2_per_um3": {"400 to 700 nm": 7.5, "700 to 1350 nm": 3.3}, "mean_interband_ε2_from_800_to_2500_nm": 57}, "ground_state": {"method": "r²SCAN", "program": "dft", "energy_above_hull_meV_per_atom": 82, "magnetic_order": "antiferromagnetic"}, "notes_on_the_results": {"notes": ["The free electrons' plasma energy is 5.52 eV (5.2 across c and 6.1 along c). The plasmon is given for light polarised along c, where the crystal conducts best. That polarisation's ε₁ first rises through zero at 1.52 eV, but with an ε₂ of 36 that is too damped to count as a plasmon. The lowest zero that is sharp, or has little loss, is the plasmon at 10.21 eV.", "For light polarised along c, the ε₂ of the transitions between bands is already over 1 at 0.3 eV, the lowest energy that is looked at, so no onset is given. A clear window, in which it stays under 1 just above the plasmon, is looked for only where the plasmon lies under 5 eV.", "At 633 nm, by axis, ε is −1.3 + 39i across c and 8.4 + 40i along c. Depending on the polarisation, the reflectance runs from 62 to 66%, a contrast of 4 points.", "The absorption of a small sphere of it in water has no strong, clear peak between 0.5 and 5 eV, but rises to 36 μm² per μm³ by 5 eV. The sphere's plasmon needs ε₁ near −3.5 and a small ε₂.", "From 1.44 eV to 2.34 eV, ε₁ is negative for one polarisation and positive for another. But to count as hyperbolic it has to be larger in size than ε₂ in both, and no such range is 0.05 eV wide. Within that stretch it comes nearest at 2.09 eV, where ε is −3.2 + 38i across c and 4.8 + 41i along c.", "The order of its spins splits polarisations that the structure makes alike, so its contrast between polarisations and any hyperbolic range may owe something to that order, and aren't given as values.", "The remaining notes are on the crystal's structure and ground state.", "In its magnetic order, a distortion strains the crystal by up to 0.6%, which is averaged out in the structure that is given."]}, "run_times": {"this_property": ["r²SCAN single point with independent-particle optics (8 atoms, 800 k-points, 400-point k-mesh for the optics, 139 bands, k·p interpolation between the k-points, spin-polarised): 89 s on 16 vCPUs (Intel Xeon)."]}}